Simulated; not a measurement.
{"formula": "C7H12ClNO6", "space_group": "P-1", "property": "effective masses", "method": {"name": "r²SCAN+rVV10 without spin–orbit coupling or phonons, as the bare bands' conductivity masses, averaged over each edge's carriers at 300 K", "program": "The DFT code and BoltzTraP2 26.3.1"}, "notes": ["A carrier's mass is the harmonic mean over directions.", "The distance to the next band is the least at one k-point, among the states within 0.1 eV of the edge.", "A density-of-states mass gives the effective density of states at 300 K, and can lie under the conductivity mass where a band isn't parabolic.", "Values are capped at 50 mₑ. A heavier mass is only rough, and the interpolation's noise can make it far too light.", "Coordinates of k are in the reciprocal axes of the conventional cell.", "The remaining notes are on the crystal's structure and ground state.", "In a crystal of molecules, the gap in r²SCAN+rVV10 was typically 35 to 45% narrower than by G₀W₀ in our tests."], "structure": {"cell": {"a": 5.783, "b": 7.87, "c": 10.686, "alpha": 97.6, "beta": 95.21, "gamma": 94.48}, "sites": [["C", "2i", 0.0371, 0.2287, 0.0005], ["C", "2i", 0.077, 0.6263, 0.7621], ["C", "2i", 0.0949, 0.1535, 0.8769], ["C", "2i", 0.1157, 0.2758, 0.2279], ["C", "2i", 0.1736, 0.2067, 0.1117], ["C", "2i", 0.1591, 0.6751, 0.9891], ["C", "2i", 0.2149, 0.6031, 0.8704], ["H", "2i", 0.0176, 0.8497, 0.3938], ["H", "2i", 0.1312, 0.7162, 0.4637], ["H", "2i", 0.1502, 0.2285, 0.4153], ["H", "2i", 0.2481, 0.488, 0.6448], ["H", "2i", 0.2355, 0.7025, 0.1668], ["H", "2i", 0.3245, 0.1338, 0.104], ["H", "2i", 0.3465, 0.377, 0.3816], ["H", "2i", 0.3131, 0.0282, 0.7887], ["H", "2i", 0.2823, 0.9324, 0.5829], ["H", "2i", 0.373, 0.1676, 0.3351], ["H", "2i", 0.3635, 0.5273, 0.8649], ["H", "2i", 0.4569, 0.0959, 0.6346], ["O", "2i", 0.0255, 0.833, 0.2235], ["O", "2i", 0.0548, 0.8218, 0.4796], ["O", "2i", 0.114, 0.5597, 0.6442], ["O", "2i", 0.2818, 0.0684, 0.8781], ["O", "2i", 0.2955, 0.646, 0.0899], ["O", "2i", 0.4071, 0.9789, 0.6508], ["N", "2i", 0.2543, 0.2597, 0.3453], ["Cl", "2i", 0.4746, 0.6444, 0.3792]], "relaxed_in": "r²SCAN+rVV10", "starting_structure": "a measured one from the Crystallography Open Database"}, "values": {"electron_mass_mₑ": 4.2, "electron_masses_by_direction_mₑ": {"at 12° from the normal to the ac plane": 2.5, "at 9° from a": 3.2, "normal to the ab plane": "over 50"}, "electron_density_of_states_mass_mₑ": 4.4, "effective_density_of_conduction_states_at_300_K_per_cm3": 2.3e+20, "conduction_bottom_at": "zone-boundary point k = (0.5, 0, 0)", "distance_to_the_next_conduction_band_eV": 0.28, "hole_mass_mₑ": 17, "hole_masses_by_direction_mₑ": {"at 3° from b": 8.7, "at 16° from the normal to the ab plane": 18, "at 16° from a": "over 50"}, "hole_density_of_states_mass_mₑ": 10, "effective_density_of_valence_states_at_300_K_per_cm3": 8.5e+20, "valence_top_at": "zone-boundary point k = (0.5, 0, 0)", "distance_to_the_next_valence_band_eV": 0.07}, "ground_state": {"method": "r²SCAN+rVV10", "program": "dft", "energy_above_hull_meV_per_atom": 110, "magnetic_order": "none"}, "notes_on_the_results": {"notes": ["Electrons, whose edge lies at the zone-boundary point k = (0.5, 0, 0): 2.52 mₑ at 12° from the normal to the ac plane, 3.16 at 9° from a and 150 normal to the ab plane, with a harmonic mean of 4.17. Their density-of-states mass, with all bands and valleys, is 4.37 mₑ. At the edge's own wavevector, the next band lies 0.46 eV higher. Among the states within 0.1 eV of the edge, that vertical distance falls to about 0.28 eV.", "Holes, whose edge lies at the zone-boundary point k = (0.5, 0, 0): 8.68 mₑ at 3° from b, 18.3 at 16° from the normal to the ab plane and 130 at 16° from a, with a harmonic mean of 16.9. Their density-of-states mass, with all bands and valleys, is 10.5 mₑ. At the edge's own wavevector, the next band lies 0.34 eV lower. Among the states within 0.1 eV of the edge, that vertical distance falls to about 0.07 eV.", "The remaining notes are on the crystal's structure and ground state.", "Its volume ends 7% smaller than in the measured structure from which it began. The calculation leaves out thermal and zero-point expansion."], "on_the_method": {"known_error": "We have no test on crystals of molecules or on bands as narrow as its electrons' and holes', whose masses depend strongly on the functional, and whose real carriers often hop as small polarons."}}, "run_times": {"this_property": ["r²SCAN+rVV10 single point with band energies, 5 runs (54 atoms, 24 k-points): from 8 s (bands at 40 k-points) to 34 s (bands at 320 k-points) on 16 vCPUs (AMD EPYC), summing to 97 s.", "BoltzTraP2, band interpolation and Boltzmann transport (54 atoms, 5 bands, 351 irreducible k-points): 4 s on 4 vCPUs (Intel Xeon).", "Together these used 26 vCPU-minutes."]}}